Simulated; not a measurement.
{"material": "Fm-3m Pt(111) on R-3m Bi₃Se₄(0001)", "family": "joints between two conductors", "design": {"substrate": "Bi3Se4", "film": "Pt", "fit": 1}, "method": "One abrupt interface between two stoichiometric slabs in vacuum, at 0 K, with the film strained to the substrate. Indices are on the axes of each space group's standard setting. Each crystal was relaxed beforehand in r²SCAN+rVV10 in VASP. The learned potential PET-MAD ranked its faces and endings, and with D3 chose the arrangement, and but for magnetic metals and some other magnets set the film's thinning and inner displacements and each slab's far face, which DFT holds as they are. r²SCAN+rVV10 in our DFT code (PAW, 480 eV, dipole correction) relaxed up to 6 Å on each side of the interface, and the same atoms of each slab alone, for up to three pairs of endings. The values are those of the pair with the highest work of separation less the cost of its two cuts, which is the potential's less what the bare slabs gain in DFT.", "check_against_measurements": {"summary": "The works were compared with published values for 30 pairs. The 6 pairs of solid elements, whose values rest on estimated surface energies, were 0.27 J/m² off (root mean square), but the 24 of a metal on a carbide, nitride or boride, mostly measured as liquid drops and then raised by 28% (the median by which the solid metals' calculated surface energies exceed their liquids' measured surface tensions), were 1.3 J/m² too high on average, and their differences hardly beat predicting none (1.15 against 1.26 J/m²). The work functions of 41 faces, nearly all of elements, were 0.31 eV off, and 0.11 eV too low on average. Works between other compounds, and the distance, are unchecked. About a fifth of the library was added after this comparison: most of its magnets, ordered alloys and semimetals, every crystal of over 24 atoms, and those with Pr, Nd or a noble gas.", "properties": {"work of separation": {"bar": "missed, with an error in a change of 1.18 J/m², against a bar of 0.45 and 1.44 for predicting no change", "least_change_taken_as_resolved": "1.45 J/m²"}, "contact potential": {"bar": "missed, with an error in a change of 0.41 eV, against a bar of 0.30 and 0.82 for predicting no change", "least_change_taken_as_resolved": "0.45 eV"}}}, "warnings": ["Nothing tests how far the two crystals would react in time, or whether this interface could be grown. Other faces, endings or oxygen contents can give very different values."], "caution": "Some of these results are doubtful; see the notes after them.", "substrate": {"formula": "Bi3Se4", "space_group": "R-3m", "lattice_lengths_A": [4.327, 4.327, 37.874], "face": "(0001)", "cells_in_the_ending": 1, "outer_planes_before_relaxing": "Se, Bi at 1.4 Å", "on_the_relaxed_bare_face": "each element's outermost atom lies at a depth of 0.0 Å for Se and 1.4 Å for Bi", "bare_work_function_eV": 4.7}, "film": {"formula": "Pt", "space_group": "Fm-3m", "lattice_lengths_A": [3.935, 3.935, 3.935], "face": "(111)", "cells_in_the_ending": 1, "outer_planes_before_relaxing": "Pt, Pt at 2.3 Å", "note": "The lattice lengths are the unstrained crystal's, and the bare levels the strained film's.", "bare_work_function_eV": 5.8}, "fit": "7 cells of Pt(111) on 3 of Bi₃Se₄(0001), with [2-31] along [10-10], in 48.6 Å² and 63 atoms; the film is strained by +1.8% and +1.8% in the plane and −2.2% along its normal", "values": {"work_of_separation_J_per_m2": 1.87, "shortest_distance_across_A": 2.45, "contact_potential_eV": 1.09}, "standard_errors": {}, "definitions": {"work_of_separation_J_per_m2": "The energy to part the interface into two relaxed slabs, with the film still strained.", "shortest_distance_across_A": "The shortest distance between an atom of the substrate and one of the film.", "contact_potential_eV": "The film's work function less the substrate's, on the bare faces that join."}, "search": ["the learned potential PET-MAD, with D3's dispersion, relaxed 32 placings, and has a work of separation of 1.91 J/m² for this one", "Bi₃Se₄ ends, before relaxing and in one cell of its face, in Se, Bi at 1.4 Å"], "other_endings": [], "bonding": "shortest distance across 2.45 Å (Pt–Se, the film's atom first); contacts within 1.17 times their covalent radii and 0.7 Å of both atoms' shortest: Pt–Se 6.2 per nm² at 2.45–2.46 Å, Pt–Bi 6.2 per nm² at 2.73 Å", "structure": {"cell_A": [[0.0, 7.495, 0.0], [-6.491, -3.747, 0.0], [0.0, 0.0, 38.4]], "symbols": "Se Bi Se Bi Se Bi Se Se Bi Se Bi Se Bi Se Se Bi Se Bi Se Bi Se Pt Pt Pt Pt Pt Pt Pt Pt Pt Pt Pt Pt Pt Pt Pt Pt Pt Pt Pt Pt Pt Pt Pt Pt Pt Pt Pt Pt Pt Pt Pt Pt Pt Pt Pt Pt Pt Pt Pt Pt Pt Pt", "substrate_atoms": 21, "positions_from_the_learned_potential_A": [[-2.17, 3.75, 7.32], [-4.33, 2.5, 8.71], [-2.16, 1.25, 10.7], [-4.33, -0.0, 12.33], [-4.36, 2.51, 13.87], [-2.17, 1.23, 15.85], [-3.79, -0.23, 17.52], [-4.33, 0.0, 7.32], [-6.49, -1.25, 8.71], [-4.33, -2.5, 10.7], [0.0, 0.0, 12.33], [-6.47, -1.23, 13.87], [-4.34, 4.99, 16.05], [-0.09, 0.57, 17.53], [-0.0, 0.0, 7.32], [-2.16, -1.25, 8.71], [-0.0, 5.0, 10.7], [-2.16, 3.75, 12.33], [-2.16, 6.21, 13.87], [-0.04, 4.97, 17.85], [-2.66, 3.36, 17.53], [-5.6, 3.89, 31.08], [-0.34, 6.56, 28.84], [-4.35, 4.96, 26.64], [-5.59, 3.88, 24.46], [-0.34, 6.59, 22.25], [-0.62, 0.71, 19.91], [-2.82, 4.42, 31.08], [-4.05, 3.35, 28.84], [-1.57, 5.49, 26.64], [-2.8, 4.44, 24.46], [-4.04, 3.35, 22.26], [-4.36, 4.97, 20.06], [-3.75, 1.75, 31.08], [-4.98, 0.68, 28.84], [-2.5, 2.82, 26.64], [-3.72, 1.75, 24.43], [-4.96, 0.67, 22.24], [-5.26, 2.3, 20.01], [-0.04, 4.96, 31.08], [-1.27, 3.89, 28.84], [-5.28, 2.28, 26.64], [-0.03, 4.96, 24.45], [-1.28, 3.89, 22.24], [-1.6, 5.52, 20.01], [-0.96, 2.28, 31.08], [-2.19, 1.21, 28.84], [-6.21, -0.39, 26.64], [-0.96, 2.28, 24.43], [-2.19, 1.22, 22.12], [-2.54, 2.84, 19.91], [-1.89, -0.4, 31.08], [-3.12, -1.47, 28.84], [-0.65, 0.68, 26.64], [-1.89, -0.38, 24.43], [-3.12, -1.45, 22.25], [-3.42, 0.11, 19.91], [-4.67, -0.93, 31.08], [-5.9, -2.0, 28.84], [-3.43, 0.14, 26.64], [-4.68, -0.93, 24.46], [-5.91, -2.0, 22.25], [-6.22, -0.41, 20.0]], "relaxed_positions_A": [[-2.17, 3.75, 7.32], [-4.33, 2.5, 8.71], [-2.16, 1.25, 10.7], [-4.33, 0.0, 12.33], [-4.36, 2.52, 13.88], [-2.17, 1.24, 15.85], [-3.8, -0.24, 17.52], [-4.33, 0.0, 7.32], [-6.49, -1.25, 8.71], [-4.33, -2.5, 10.7], [0.0, 0.0, 12.33], [-6.47, -1.24, 13.89], [-4.34, 4.98, 16.02], [-0.09, 0.57, 17.53], [-0.0, 0.0, 7.32], [-2.16, -1.25, 8.71], [-0.0, 5.0, 10.7], [-2.16, 3.75, 12.33], [-2.18, 6.22, 13.88], [-0.02, 4.97, 17.85], [-2.65, 3.38, 17.53], [-5.61, 3.89, 31.08], [-0.35, 6.57, 28.84], [-4.36, 4.96, 26.64], [-5.59, 3.88, 24.47], [-0.32, 6.59, 22.26], [-0.61, 0.73, 19.92], [-2.83, 4.43, 31.08], [-4.06, 3.36, 28.84], [-1.58, 5.5, 26.64], [-2.81, 4.44, 24.47], [-4.04, 3.35, 22.27], [-4.35, 4.97, 20.08], [-3.76, 1.75, 31.08], [-4.99, 0.68, 28.84], [-2.51, 2.82, 26.64], [-3.72, 1.74, 24.44], [-4.96, 0.66, 22.26], [-5.24, 2.28, 20.02], [-0.05, 4.96, 31.08], [-1.28, 3.89, 28.84], [-5.29, 2.29, 26.64], [-0.03, 4.96, 24.46], [-1.3, 3.9, 22.26], [-1.57, 5.54, 20.02], [-0.97, 2.28, 31.08], [-2.2, 1.21, 28.84], [-6.22, -0.39, 26.64], [-0.97, 2.28, 24.44], [-2.19, 1.22, 22.16], [-2.55, 2.84, 19.92], [-1.9, -0.39, 31.08], [-3.13, -1.46, 28.84], [-0.66, 0.68, 26.64], [-1.89, -0.37, 24.44], [-3.11, -1.45, 22.26], [-3.41, 0.1, 19.92], [-4.68, -0.93, 31.08], [-5.91, -2.0, 28.84], [-3.44, 0.14, 26.64], [-4.68, -0.93, 24.47], [-5.92, -1.99, 22.26], [-6.24, -0.4, 20.02]], "largest_force_eV_per_A": 0.032}, "notes_on_the_results": {"warnings": ["The joined cell has rearranged, moving an atom of Bi in Bi₃Se₄ by 1.9 Å, and another search could end elsewhere.", "The crystals have begun to react or mix, and the values include that. These atoms have lost at least half of their shortest bonds to their own crystal, and are bonded to the other: 1 Bi of Bi₃Se₄ (from Se to Pt)."]}, "run_times": ["structure search with the learned potential PET-MAD and D3 (63 atoms): 139 s on 16 vCPUs (AMD EPYC).", "r²SCAN+rVV10 relaxation of a slab in our DFT code, 3 runs (21 to 63 atoms): 43 to 192 s each on 16 vCPUs (AMD EPYC).", "r²SCAN+rVV10 single point of a slab in our DFT code, 3 runs (21 to 63 atoms): 15 to 276 s each on 16 vCPUs (AMD EPYC, Intel Xeon)."]}